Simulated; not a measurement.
{"formula": "Mg2Pd3In", "space_group": "P-3m1", "property": "orbital make-up of the electronic states", "method": {"name": "r²SCAN, with Löwdin's projections of the states", "program": "our DFT code", "known_error": "In our tests on 61 crystals, our DFT code and VASP agreed within 0.05 eV on a centre and 1 point on a share nine times in ten, but another choice of orbitals often changes a share by 10 to 60% of itself, and typically moves a centre by 0.1 eV, or by 0.3 for an early metal's d and 0.7 for a metal's p."}, "notes": ["Our DFT code projects the states on free atoms' orbitals, made orthogonal by Löwdin's method, and our own script averages over energy, so counts and shares are approximate.", "A shell's centre is the mean energy of the middle 80% of its filled states, over all its element's atoms, and its marks are the means around their 10% and 90% points. Its count includes its share of the bonds, so a formally empty shell has one too.", "Energies are from the Fermi level, and states are counted down to −12 eV, or −17 for In 5s and In 5p. A shell may have gaps between its marks, so its centre is a mean and needn't be a level. Weight in a distant band can pull a mark far out, and the centre too.", "Densities of states are of both spins, and are converged to about 5%, except beside narrow peaks and in dips. Those at the Fermi level are averaged over about 0.1 eV, so beside a steep edge they take in its tail.", "The rest of the states lies in shells that aren't named, such as most elements' outer s, or in no orbital, as between the atoms. Most metals' empty p shells aren't projected on, so their neighbours' counts and shares take in part of that weight.", "These states are calculated without spin–orbit coupling, which would split In 5p."], "structure": {"cell": {"a": 4.522, "c": 5.526}, "sites": [["Mg", "2d", "1/3", "2/3", 0.1646], ["Pd", "1a", 0, 0, 0], ["Pd", "2d", "1/3", "2/3", 0.6719], ["In", "1b", 0, 0, 0.5]], "relaxed_in": "r²SCAN", "starting_structure": "a calculated one from the Alexandria database"}, "values": {"filled_shells": {"Pd 4d": {"electrons_per_atom": 9.5, "centre_eV": -3.22, "lower_mark_eV": -4.5, "upper_mark_eV": -2.1}, "In 5s": {"electrons_per_atom": 1.2, "centre_eV": -6.42, "lower_mark_eV": -8.2, "upper_mark_eV": -1.8}, "In 5p": {"electrons_per_atom": 2.6, "centre_eV": -3.27, "lower_mark_eV": -5.7, "upper_mark_eV": -0.4}}, "states_at_the_fermi_level_per_eV_per_atom": 0.36, "mean_states_per_eV_per_atom_in_ranges_from_the_fermi_level": {"−1.5 to 0 eV": 0.29, "−0.3 to 0 eV": 0.37, "0 to 0.3 eV": 0.35, "0 to 1.5 eV": 0.29}, "shares_at_the_fermi_level_percent": {"Pd 4d": 31, "In 5p": 29, "In 5s": 4, "the rest": 36}, "states_at_the_fermi_level_per_eV_per_atom_of_its_element": {"Pd 4d": 0.22, "In 5s": 0.082, "In 5p": 0.62}}, "ground_state": {"method": "r²SCAN", "program": "our DFT code", "energy_above_hull_meV_per_atom": 0, "magnetic_order": "none"}, "notes_on_the_results": {"notes": ["Within 1.5 eV of the Fermi level the density of states, per eV and atom and averaged over about 0.1 eV, is highest (0.54) at −0.50 eV. It stays above half of that from −0.68 to +1.13 eV. Within 1.5 eV of the Fermi level it is lowest (0.15) at −0.90 eV."]}, "run_times": {"this_property": ["Our DFT code, r²SCAN single point with density of states (6 atoms, 567 k-points, 3,468-point k-mesh for the density of states): 12 s on 16 vCPUs (AMD EPYC)."]}}